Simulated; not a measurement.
{"formula": "Na4UPu3Se8", "space_group": "R-3m", "property": "relaxed structure and formation energy", "method": {"name": "r²SCAN+rVV10", "program": "dft", "known_error": "On compounds of Pa to Cm in our tests, with or without rVV10, it missed over 50 measured formation enthalpies by 0.07 to 0.08 eV per atom and 147 volumes by 2.2% on average."}, "notes": ["A learned potential took the relaxation's first steps, and DFT finished it. No distortion of lower symmetry was looked for, except any that an order of spins or orbitals brings, so the crystal may be unstable against one.", "The values with spin–orbit coupling rest on a further run, with no atom moved and the spins started along c. All the others leave it out. With Pa to Cm we haven't tested the coupling's effect on the formation energy against measurement, and it can differ much between functionals and between programs.", "The hull is built from a list of measured and predicted phases of these elements, in the same method. Most of those were relaxed by a learned potential and then loosely by DFT, which in a few left the potential's cell as it was.", "In our tests the cohesive energies of Th to Cm missed by up to 1 eV per atom.", "The density takes Pu's mass number as 244.", "A label such as Na1 counts that element's sites, in the structure's order.", "The formation energy is relative to bcc Na, α-U, distorted δ-Pu (not its usual form, antiferromagnetic in r²SCAN+rVV10, unlike the real metal) and trigonal Se.", "Our list of phases has no other structure of this formula, so none was compared.", "A partly filled 5f shell has several states in r²SCAN, and a calculation can end in one that is up to 0.1 eV per atom above the lowest, with another gap and another ranking of the magnetic orders.", "The moments on uranium and plutonium are the spins alone, without the orbital moment, which opposes the spin and is usually as large or larger. The real moments on uranium and plutonium, and their order, may be quite different, or they may vanish. With five 5f electrons plutonium's real moment is about 1 μB at most, and with six it is zero, so a larger spin here doesn't mean a larger real moment.", "Uranium and plutonium have no stable isotopes, so this crystal is radioactive.", "r²SCAN+rVV10 can choose the wrong magnetic order, or give one to a crystal that really has none."], "caution": "Some of these results are doubtful; see the notes after them.", "values": {"formation_energy_eV_per_atom": -1.723, "energy_above_hull_meV_per_atom": 0, "cohesive_energy_eV_per_atom": 4.43, "band_gap_eV": 0.23, "density_g_per_cm3": 6.65, "volume_Å3_per_atom": 26.43, "magnetic_order": "ferromagnetic", "kind_of_order_is_decided_in_this_method": false, "net_moment_μB_per_formula_unit": 18.0, "formation_energy_with_spin_orbit_eV_per_atom": -1.701, "band_gap_with_spin_orbit_eV": 0.18, "dimensions_of_bonding": 3, "is_polar": false, "nearest_neighbours_Å": {"U–Se": 2.92, "Pu–Se": 2.93, "Na–Se": 3.02}, "neighbours": {"Na1": "6 Se at 3.04 Å [NaSe₆ octahedron]", "Na2": "6 Se (4 at 3.02 and 2 at 3.03 Å) [NaSe₆ octahedron]", "U": "6 Se at 2.92 Å [USe₆ octahedron]", "Pu": "6 Se (2 at 2.93 and 4 at 2.94 Å) [PuSe₆ octahedron]", "Se1": "3 Pu at 2.93 Å and 3 Na at 3.03 Å", "Se2": "1 U at 2.92 Å, 2 Pu at 2.94 Å and 3 Na (2 at 3.02 and 1 at 3.04 Å)"}, "lowest_mixture_of_other_formulas": [{"formula": "NaPuSe2", "space_group": "R-3m", "share_of_atoms": 0.75, "formation_energy_eV_per_atom": -1.763, "structure_is_by_analogy": true}, {"formula": "NaUSe2", "space_group": "R-3m", "share_of_atoms": 0.25, "formation_energy_eV_per_atom": -1.559, "structure_is_from": "Alexandria"}], "energy_above_that_mixture_meV_per_atom": -11}, "structure": {"cell": {"a": 8.456, "c": 20.487}, "sites": [["Na", "3a", 0, 0, 0], ["Na", "9e", 0.5, 0, 0], ["U", "3b", 0, 0, 0.5], ["Pu", "9d", 0.5, 0, 0.5], ["Se", "6c", 0, 0, 0.2455], ["Se", "18h", 0.1659, 0.8341, 0.5792]], "relaxed_in": "r²SCAN+rVV10", "before_relaxation": {"source": "a calculated one from the Alexandria database", "space_group": "R-3m", "cell": {"a": 8.414, "c": 20.822}, "sites": [["Na", "3a", 0, 0, 0], ["Na", "9e", 0.5, 0, 0], ["U", "3b", 0, 0, 0.5], ["Pu", "9d", 0.5, 0, 0.5], ["Se", "6c", 0, 0, 0.2437], ["Se", "18h", 0.1638, 0.8362, 0.5768]]}}, "notes_on_the_results": {"notes": ["Opposed spins lay about as low or lower in the rougher runs, and that order may not have been relaxed in the structure by which parallel spins then gained, so the kind of order isn't decided.", "Through its 6 Se, Na1 shares edges with 6 Na and 6 Pu, and corners with 6 U. Through its 6 Se, Na2 shares edges with 6 Na, 2 U and 4 Pu, and corners with 6 Pu. Through its 6 Se, U shares edges with 6 Na and 6 Pu, and corners with 6 Na. Through its 6 Se, Pu shares edges with 6 Na, 2 U and 4 Pu, and corners with 6 Na.", "A distortion to a lower symmetry strains the crystal by up to 0.3%, which is averaged out in the structure that is given.", "Whether the band gap is direct is left open, since the calculated cell is nearly 4 copies of a smaller one, whose bands it folds together. r²SCAN puts the filled 5f levels of uranium and plutonium too high and the empty ones too low, so the real gap may be much wider than r²SCAN's.", "Spin–orbit coupling changes the gap by at most a third, and on average narrows the direct gaps by under a third of the least one, so the bands are taken not to be inverted by it.", "A run with spin–orbit coupling can settle in several states, so it was started both afresh and from the saved density of a run without the coupling. The two ended 1 meV per uranium or Pu atom apart, which is too close to rank. The values with the coupling are those of the start from the density, and the fresh start had a gap of 0.20 eV. These starts can't rule out a still lower state. Each run that read the density was on the DFT code, and its time includes a repeat of the run that saved it."]}, "run_times": {"relaxation_and_ground_state": ["The learned potential PET-OMat, first guess at the structure, which DFT may not use (16 atoms): 8 s on 4 vCPUs (Intel Xeon).", "r²SCAN+rVV10 single point (16 atoms, 3×3×3 k-mesh, spin-polarised): 69 s on 4 vCPUs (AMD EPYC).", "r²SCAN+rVV10 single point, 26 runs (spin-polarised): from 25 s (16 atoms, 5×5×5 k-mesh, light settings) to 34 min (64 atoms, 64 k-points, light settings) on 16 vCPUs, summing to 2.5 h.", "r²SCAN+rVV10 relaxation, 6 runs (spin-polarised): from 3.9 min (16 atoms, 105 k-points, 4 steps) to 32 min (16 atoms, 48 k-points, 9 steps) on 16 vCPUs, summing to 79 min.", "r²SCAN+rVV10 relaxation (32 atoms, 24 k-points, spin-polarised, 4 steps): 24 min on 32 vCPUs (Intel Xeon).", "r²SCAN+rVV10 single point, with its SCF unconverged (16 atoms, 4×4×4 k-mesh, spin-polarised, light settings): 2.8 min on 16 vCPUs (AMD EPYC).", "r²SCAN+rVV10 relaxation, with its SCF unconverged, 2 runs (spin-polarised): 4.5 min (16 atoms, 48 k-points) and 5.9 min (32 atoms, 24 k-points) on 16 vCPUs (Intel Xeon).", "r²SCAN+rVV10 single point with band energies, 4 runs (16 atoms, spin-polarised): from 1.9 min (3×3×3 k-mesh, bands at 18 k-points) to 5.7 min (105 k-points, bands at 15 k-points) on 16 vCPUs, summing to 15 min.", "r²SCAN+rVV10+SOC single point with band energies, 2 runs (16 atoms, 3×3×3 k-mesh): 23 min (bands at 18 k-points) and 31 min (with a search for the band edges over many further k-points) on 16 vCPUs.", "r²SCAN+rVV10+SOC single point with band energies, 2 runs (16 atoms, 3×3×3 k-mesh): 35 min (bands at 18 k-points) and 2.0 h (with a search for the band edges over many further k-points) on 4 vCPUs (Intel Xeon).", "Together these used 105 vCPU-hours."]}}